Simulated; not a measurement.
{"formula": "Y2CrPt3Si4", "space_group": "P-4m2", "property": "electric field gradients and quadrupole couplings", "method": {"name": "r²SCAN", "program": "dft", "known_error": "These runs use the DFT code's usual PAW data, as the ground state did."}, "notes": ["The gradients are for atoms at rest. Vzz is the tensor's principal value of largest size. A coupling is the size of eQVzz/h, for the isotope's tabulated quadrupole moment Q (Stone, IAEA, INDC(NDS)-0833, 2021). A site's number counts its element's sites in the structure's order.", "Spin–orbit coupling is left out, which can move the gradients at and beside Pt. In our tests it moved some heavy elements' by next to nothing, and Bi's in Bi₂Se₃ by over half.", "The gradients are those of the magnetic state, whose order, uneven filling of the orbitals or slight distortion can give a site a gradient or an asymmetry that the structure's symmetry forbids. Where it makes a site's atoms differ, the largest is given. An NQR line leaves out the hyperfine field of that order, which would split it.", "The remaining notes are on the crystal's structure and ground state.", "r²SCAN can give a metal moments that are too large, or that the real one lacks, and can choose the wrong order."], "caution": "Some of these results are doubtful; see the notes after them.", "structure": {"cell": {"a": 4.081, "c": 10.244}, "sites": [["Y", "2g", 0, 0.5, 0.2501], ["Cr", "1a", 0, 0, 0], ["Pt", "1b", 0.5, 0.5, 0], ["Pt", "2g", 0, 0.5, 0.6262], ["Si", "1c", 0.5, 0.5, 0.5], ["Si", "1d", 0, 0, 0.5], ["Si", "2g", 0, 0.5, 0.862]], "relaxed_in": "r²SCAN", "starting_structure": "a calculated one from the Alexandria database"}, "values": {"sites": {"Y": {"Vzz_1e21_V_per_m2": 3.23, "asymmetry": 0.3}, "Cr": {"Vzz_1e21_V_per_m2": -2.5, "asymmetry": 0.0, "isotope": "53Cr", "quadrupole_coupling_size_MHz": 9.05, "highest_NQR_line_MHz": 4.53}, "Pt1": {"Vzz_1e21_V_per_m2": 4.41, "asymmetry": 0.0, "Vzz_axis": "along c"}, "Pt2": {"Vzz_1e21_V_per_m2": 3.12, "asymmetry": 0.48, "Vzz_axis": "at right angles to c"}, "Si1": {"Vzz_1e21_V_per_m2": -2.38, "asymmetry": 0.0}, "Si2": {"Vzz_1e21_V_per_m2": -2.61, "asymmetry": 0.0}, "Si3": {"Vzz_1e21_V_per_m2": 1.72, "asymmetry": 0.77}}}, "ground_state": {"method": "r²SCAN", "program": "dft", "energy_above_hull_meV_per_atom": 0, "magnetic_order": "antiferromagnetic"}, "notes_on_the_results": {"notes": ["By Löwdin's projections in the DFT code, Pt1's d orbitals hold 8.92 electrons, and dxy + dx²−y² − (dxz + dyz)/2 − dz² is −0.05, with z along the axis of Vzz; Pt2's d orbitals hold 8.94 electrons, and dxy + dx²−y² − (dxz + dyz)/2 − dz² is +0.02, with z along the axis of Vzz. These counts move charge from anions to cations, so they compare only between sites with like neighbours, and to about 0.03 electron. A positive imbalance makes Vzz more positive, but uneven p orbitals, which aren't counted, often outweigh it.", "The gradient at Pt1 and Pt2 is what is left of large parts that cancel.", "At Y, Cr, Si1, Si2 and Si3, a coarser mesh of k-points may change the gradient by up to a quarter, or by 0.04 × 10²¹ V/m² where it is small.", "We haven't compared a gradient at Pt1 and Pt2 with measurement, so the known error doesn't cover it."]}, "run_times": {"this_property": ["r²SCAN single point with electric field gradients (20 atoms, 576 k-points, spin-polarised): 1.8 min on 16 vCPUs (Intel Xeon).", "r²SCAN single point with electric field gradients on a coarser k-mesh as a check (20 atoms, 288 k-points, spin-polarised): 3.5 min on 4 vCPUs (Intel Xeon).", "r²SCAN single point (20 atoms, 288 k-points, spin-polarised): 48 s on 16 vCPUs (AMD EPYC).", "Together these used 55 vCPU-minutes."]}}